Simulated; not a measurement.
{"step": "MoO2Br* → MoO2* + Br*", "face": "Mo₃Si(110)", "about": "Part of a network of reactions for the thermal atomic layer deposition of Mo3Si on itself. The slab was cut from the crystal at rev-vdW-DF2's lattice (a = 4.891 Å), and is 6.7 Å thick, with its lowest 44% of atoms held and Si outermost. In rev-vdW-DF2 it had the lowest surface energy of 15 endings of 5 low-index faces that aren't polar, each in its smallest cell, at chemical potentials midway between those of the film's equilibria with its two neighbouring solids. In rev-vdW-DF2's tests of this slab with Cl, CO and an adatom, a finer k-mesh than the energies' moved an energy of adsorption by up to 0.008 eV (0.5%), a wider cell (where the site was the same) by 0.005 eV (0.3%), and more held layers by 0.05 eV (3.1%), where the percentages are of those energies' mean size.", "method": "Plane-wave PAW DFT in our DFT code. rev-vdW-DF2 made the structures and vibrations, from starts that learned potentials proposed, and r²SCAN+rVV10, optB88-vdW and RPBE are single points on those structures. optB88-vdW is close kin to rev-vdW-DF2, so their agreement shows little, and RPBE has no dispersion, so it binds large fragments too weakly. A star marks what is adsorbed. Each fragment is alone in its cell on a clean face, where a film that grows is crowded and rough. Energies are electronic, with no zero-point energy unless they say so. The slab is Mo48Si24, with its lowest 32 atoms held, in a cell of 1.35 nm² by 22.5 Å, with a dipole correction. Its k-mesh is 2×2 shifted for structures and 3×3 shifted for energies, which are extrapolated from a Gaussian smearing of 0.2 eV. Each energy had a search for lower electronic states. rev-vdW-DF2's also tested for a magnet, and the other methods have spin only where it found one. Wavenumbers are with the slab held still, so by the reduced mass the stretch of a bond to one of its atoms is too low, by up to about half where that atom is much the lighter. Reactants and products are each at their lowest found, and apart, from runs that aren't among those timed here. Atoms count as bonded within 1.22 times the sum of their covalent radii plus 0.1 Å, and hollows of different stacking aren't told apart.", "search": "The learned potential PET-MAD began 18 scans and 40 guesses with the bonds half made, and refined the lowest, which it also tried at 24 other places. Another learned potential climbed from 32 copies of the lowest tops. DFT tried 2 of the lowest paths, and a lower one may exist. Moves between sites and conformers are taken to be faster than the step. One calculator jumped between all these structures, which is the likely cause of any warning on its trajectory's energy.", "known_errors": ["Against 15 barriers of small molecules on Ru, Rh, Ir and NiAl, derived from measurements (three are those of functionals that match molecular beams, one of them RPBE), the mean absolute error was 0.41 eV (46% of the mean size) in rev-vdW-DF2, 0.50 (55%) in r²SCAN+rVV10, 0.35 (39%) in optB88-vdW and 0.16 (18%) in RPBE. On average rev-vdW-DF2 put the 7 from the gas 0.56 eV (77%) too low, the 5 splittings on the surface 0.29 eV (31%) too low and the 3 recombinations 0.28 eV (22%) too high. In rev-vdW-DF2, 29 differences between them of over 0.2 eV (0.87 on average) were 58% off, and 86% had the right sign. So rev-vdW-DF2 missed our pass mark (0.2 eV and 25%, with differences under 50% off and 85% right in sign). RPBE met it. Trends between faces are barely tested. No measured case had a halogen, a precursor or a large ligand, or was on Mo or a silicide.", "In all 26 whole reactions that were checked against tabulated enthalpies (of metal halides, carbonyls and RuO₄), all four methods put the way from the gaseous precursor to the film too far uphill, by a mean 1.6 to 1.9 eV a molecule (47% to 57% of the mean size). Their spread doesn't show this error, and how it's shared among the steps is unknown.", "A random 162 steps were searched again on PET-MAD alone, about three times as hard and from another seed. In rev-vdW-DF2 its top was over 0.1 eV lower (about 14% of a typical barrier) in 24, and that much higher in 11. Only 10 of the lower ones were converged saddles that lead to the products, and those were at most 0.5 eV lower.", "As a test of the program alone, VASP made r²SCAN+rVV10 single points on the same structures for 1099 steps of smaller fragments without spin. Its barriers differed from our DFT code's by a mean 0.004 eV (0.6% of their mean size), and by at most 0.03."], "outcome": "The top is a saddle that was converged on DFT's forces, with a negative curvature along its mode. DFT relaxations from its two sides gave the structures before and after it. Those could stop at 0.05 eV/Å, so either may be a shelf and no true minimum.", "top_above_the_reactants_eV": {"r²SCAN+rVV10": 0.87, "optB88-vdW": 0.75, "RPBE": 0.6}, "reaction_energy_eV": {"rev-vdW-DF2": -0.12, "r²SCAN+rVV10": -0.05, "optB88-vdW": -0.12, "RPBE": -0.31, "range": "0.26 eV, 173% of their mean size (0.07 eV without RPBE)", "signs": "agree"}, "rates": {"about": "By transition-state theory, at kT/h over the highest in free energy of the top and the two sides, with no tunnelling, diffusion or count of equivalent paths. Where two fragments meet, a constant is per site, and is to be multiplied by both coverages. The adsorbate's atoms vibrate harmonically on a rigid slab, with imaginary modes and those under 50 cm⁻¹ raised to that, which understates the entropy of what is loosely bound.", "°C": [200, 300, 400], "forward": {"rev-vdW-DF2_zero_point_change_to_the_top_eV": -0.02, "rev-vdW-DF2_prefactor_over_the_top_at_300_°C_per_s": "9.3e+12", "log10_rate_constant_per_s": {"rev-vdW-DF2": [5.0, 6.4, 7.4], "r²SCAN+rVV10": [3.9, 5.5, 6.7], "optB88-vdW": [5.1, 6.5, 7.5], "RPBE": [6.7, 7.8, 8.6], "range": [2.8, 2.3, 1.9], "range_without_RPBE": [1.2, 1.0, 0.8]}}, "backward": {"rev-vdW-DF2_zero_point_change_to_the_top_eV": -0.02, "rev-vdW-DF2_prefactor_over_the_top_at_300_°C_per_s": "6.5e+12", "log10_rate_constant_per_s": {"rev-vdW-DF2": [3.6, 5.2, 6.4], "r²SCAN+rVV10": [3.2, 4.9, 6.1], "optB88-vdW": [3.7, 5.3, 6.4], "RPBE": [3.2, 4.9, 6.1], "range": [0.5, 0.4, 0.3], "range_without_RPBE": [0.5, 0.4, 0.3]}}}, "in_rev-vdW-DF2": {"apart": {"MoO2Br*": "Mo to 3 Mo and 2 Si; Br to 1 Mo and 1 Si; O to 1 Si; O to 1 Mo and 1 Si", "MoO2*": "Mo to 3 Mo and 3 Si; O to 1 Si (×2)", "Br*": "Br to 1 Mo and 1 Si"}, "along_the_path": {"before": {"eV_against_the_top_on_the_structures_mesh": -0.17, "parting_Mo1–Br2_Å": 2.7, "bonded": "Mo to 2 Mo and 2 Si; Br to 1 Mo; O to 1 Mo and 1 Si"}, "top": {"eV_against_the_top_on_the_structures_mesh": 0.0, "parting_Mo1–Br2_Å": 3.27, "bonded": "Mo to 2 Mo and 2 Si; Br to 1 Mo and 1 Si; O to 1 Mo and 1 Si"}, "after": {"eV_against_the_top_on_the_structures_mesh": -0.17, "parting_Mo1–Br2_Å": 3.96, "bonded": "Mo to 3 Mo and 2 Si; Br to 1 Mo and 1 Si; O to 1 Mo and 1 Si"}}, "at_the_top": {"bonds_to_the_slab_Å": {"Mo1–Si(s)": [2.52, 2.59], "Mo1–Mo(s)": [2.85, 3.01], "Br2–Mo(s)": [2.7], "Br2–Si(s)": [2.75], "O3–Si(s)": [1.73], "O3–Mo(s)": [2.19]}, "own_bonds_Å": {"Mo1–O3": 2.01, "Mo1–O4": 1.7}, "bader_charge_e": -1.19, "bader_charges_e": {"Mo1": 1.37, "Br2": -0.46, "O3": -1.34}, "work_function_eV": {"clean": 4.7, "with_it": 5.35}, "d_band_centre_of_the_bonded_atoms_when_clean_eV": -0.32, "largest_move_of_a_slab_atom_Å": 0.15, "wavenumbers_cm-1": "71i 49 95 113 135 147 181 219 242 359 574 932", "structure_Å": "Mo1 0.00 0.00 1.30; Br2 0.70 -3.11 1.99; O3 -0.76 1.85 1.05; O4 0.41 -0.08 2.94; Mo(s) 0.24 -0.75 -1.61; Mo(s) 0.70 2.02 -0.58; Si(s) 2.21 -0.01 0.10; Si(s) -1.82 -1.43 0.13; Mo(s) -0.17 -3.38 -0.55; Si(s) 2.20 -4.31 0.01; Si(s) -1.77 2.86 0.07"}}, "run_times": ["a search for a fragment's poses with the learned potential PET-MAD (76 atoms): 468 s on 16 vCPUs (AMD EPYC).", "a search for a step's saddles with the learned potential PET-MAD (76 atoms): 910 s on 16 vCPUs (AMD EPYC).", "rev-vdW-DF2 search for a saddle and its ends in our DFT code, with the learned potential PET-MAD choosing the steps (76 atoms): 2,918 s on 16 vCPUs (AMD EPYC).", "rev-vdW-DF2 relaxation of a slab in our DFT code (72 atoms): 31 s on 16 vCPUs (AMD EPYC).", "rev-vdW-DF2 single point on a slab in our DFT code, with a search for lower electronic states, 3 runs (72 to 76 atoms): 19 to 344 s each on 16 vCPUs (AMD EPYC).", "r²SCAN+rVV10 single point on a slab in our DFT code, with a search for lower electronic states, 2 runs (72 to 76 atoms): 95 to 179 s each on 16 vCPUs (AMD EPYC).", "optB88-vdW single point on a slab in our DFT code, with a search for lower electronic states, 2 runs (72 to 76 atoms): 30 to 62 s each on 16 vCPUs (AMD EPYC).", "RPBE single point on a slab in our DFT code, with a search for lower electronic states, 2 runs (72 to 76 atoms): 39 to 57 s each on 16 vCPUs (AMD EPYC).", "searches for saddles and their ends with a learned potential, and not DFT (76 atoms): 21 s on one shared H100.", "rev-vdW-DF2 force constants of an adsorbate by finite differences in our DFT code (76 atoms): 497 s on 16 vCPUs (AMD EPYC)."]}